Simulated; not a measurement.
{"formula": "Na2MoO4", "space_group": "Fd-3m", "property": "effective masses", "method": {"name": "r²SCAN without spin–orbit coupling or phonons, as the bare bands' conductivity masses, averaged over each edge's carriers at 300 K", "program": "The DFT code and BoltzTraP2 26.3.1"}, "notes": ["The distance to the next band is the least at one k-point, among the states within 0.1 eV of the edge.", "Coordinates of k are in the reciprocal axes of the conventional cell.", "The remaining notes are on the crystal's structure and ground state.", "In a wide-gap oxide of Ti, V, Nb, Ta, Mo or W, the gap in r²SCAN is typically 0 to 15% below the measured edge of absorption, by our tests."], "caution": "Some of these results are doubtful; see the notes after them.", "structure": {"origin_choice": 2, "cell": {"a": 9.067}, "sites": [["Na", "16c", 0, 0, 0], ["Mo", "8b", 0.375, 0.375, 0.375], ["O", "32e", 0.2621, 0.2621, 0.2621]], "relaxed_in": "r²SCAN", "starting_structure": "a measured one from the Crystallography Open Database"}, "values": {"electron_mass_mₑ": 7.7, "electron_density_of_states_mass_mₑ": 17, "effective_density_of_conduction_states_at_300_K_per_cm3": 1.8e+21, "conduction_bottom_at": "near k = (0.48, 0, 0)", "distance_to_the_next_conduction_band_eV": 0.0, "hole_mass_mₑ": 8.0, "hole_density_of_states_mass_mₑ": 20, "effective_density_of_valence_states_at_300_K_per_cm3": 2.2e+21, "valence_top_at": "Γ", "distance_to_the_next_valence_band_eV": 0.0}, "ground_state": {"method": "r²SCAN", "program": "dft", "energy_above_hull_meV_per_atom": 0, "magnetic_order": "none"}, "notes_on_the_results": {"notes": ["Three bands meet at the valence top."], "on_the_method": {"known_error": "We have no test on bands as narrow as its electrons' and holes', whose masses depend strongly on the functional, and whose real carriers often hop as small polarons."}}, "run_times": {"this_property": ["r²SCAN single point with band energies, 3 runs (14 atoms, 4×4×4 k-mesh): from 5 s (bands at 2 k-points) to 10 s (bands at 51 k-points) on 4 vCPUs (AMD EPYC), summing to 24 s.", "r²SCAN single point with band energies, 3 runs (14 atoms, 4×4×4 k-mesh): from 9 s (bands at 108 k-points) to 16 s (bands at 320 k-points) on 16 vCPUs (AMD EPYC), summing to 37 s.", "BoltzTraP2, band interpolation and Boltzmann transport (14 atoms, 13 bands, 155 irreducible k-points): 9 s on 4 vCPUs (AMD EPYC).", "Together these used 12 vCPU-minutes."]}}